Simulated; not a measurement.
{"formula": "ZnC4N6", "space_group": "Pnma", "property": "Seebeck coefficient against doping and temperature", "of": {"carriers": "electrons"}, "method": {"name": "Boltzmann equation at a constant relaxation time, on HSE06's bands with spin–orbit coupling, as our own script fitted them to its levels and r²SCAN's", "program": "The DFT code and BoltzTraP2 26.3.1", "known_error": "In our only tests with gaps over 1 eV in r²SCAN, on three oxides and TiCoSb, whose gaps reach 2.2 eV, it fell short of all 14 measured coefficients, typically by a third."}, "notes": ["BoltzTraP2 interpolated the bands from 111 k-points that symmetry leaves distinct, and misses further points near the edges by about 2 meV.", "Each mass is that of one parabolic band with as many electrons and the same conductivity or Seebeck coefficient.", "While one sign of carrier conducts, the coefficient depends on how the relaxation time changes with energy, and not on its length. The second set of values has scattering in proportion to the density of states, which in doped crystals missed measurements by more, nearly always falling short, and sometimes had the wrong sign.", "The highest power factor is sought among the dopings of 10¹⁷ to 10²¹ per cm³ that give the coefficient the carriers' own sign, and leave the Fermi level within 0.5 eV of the gap.", "Doping only moves the Fermi level in the static crystal's bands, which is crude at 10²¹ per cm³. Phonon drag and polarons are left out, and whether the crystal can be so doped or so heated isn't calculated.", "The remaining notes are on the crystal's structure and ground state.", "The gap in r²SCAN+rVV10 is typically 20 to 30% too narrow, by our tests."], "caution": "Some of these results are doubtful; see the notes after them.", "structure": {"cell": {"a": 7.659, "b": 7.6, "c": 11.332}, "sites": [["Zn", "4c", 0.2163, 0.25, 0.1558], ["C", "4c", 0.0643, 0.25, 0.478], ["C", "4c", 0.3627, 0.25, 0.4724], ["C", "8d", 0.2258, 0.1007, 0.7755], ["N", "4c", 0.0042, 0.25, 0.0649], ["N", "4c", 0.1612, 0.25, 0.8039], ["N", "4c", 0.2155, 0.25, 0.5259], ["N", "4c", 0.4188, 0.25, 0.0525], ["N", "8d", 0.2261, 0.0425, 0.2569]], "relaxed_in": "r²SCAN+rVV10", "starting_structure": "a measured one from the Crystallography Open Database"}, "values": {"net_doping_per_cm3": [1e+18, 1e+19, 1e+20, 1e+21], "seebeck_coefficient_microvolt_per_K": {"300 K": [-640, -442, -246, -74], "600 K": [-716, -518, -321, -136], "900 K": [-764, -565, -368, -177]}, "seebeck_coefficient_with_scattering_by_density_of_states_microvolt_per_K": {"300 K": [-604, -406, -214, -31], "600 K": [-673, -474, -277, -84], "900 K": [-720, -521, -324, -132]}, "seebeck_coefficient_by_axis_microvolt_per_K": {"a": {"300 K": [-640, -442, -245, -67], "600 K": [-706, -508, -310, -120], "900 K": [-748, -549, -351, -157]}, "b": {"300 K": [-654, -456, -261, -100], "600 K": [-752, -554, -357, -177], "900 K": [-803, -605, -407, -215]}, "c": {"300 K": [-588, -390, -195, -50], "600 K": [-692, -494, -300, -148], "900 K": [-776, -578, -382, -209]}}, "conductivity_over_relaxation_time_1e18_per_ohm_m_s": {"300 K": [0.017, 0.17, 1.7, 14], "600 K": [0.013, 0.13, 1.3, 11], "900 K": [0.01, 0.1, 0.99, 8.6]}, "conductivity_over_relaxation_time_by_axis_1e18_per_ohm_m_s": {"a": {"300 K": [0.039, 0.39, 3.8, 32], "600 K": [0.029, 0.29, 2.9, 23], "900 K": [0.021, 0.21, 2.0, 17]}, "b": {"300 K": [0.0095, 0.095, 0.95, 9.3], "600 K": [0.009, 0.09, 0.9, 8.6], "900 K": [0.0082, 0.082, 0.82, 7.9]}, "c": {"300 K": [0.0027, 0.026, 0.24, 1.1], "600 K": [0.0015, 0.015, 0.14, 1.0], "900 K": [0.0011, 0.011, 0.11, 0.92]}}, "fermi_level_above_the_conduction_band_bottom_eV": {"300 K": [-0.13, -0.07, -0.01, 0.1], "600 K": [-0.32, -0.2, -0.08, 0.07], "900 K": [-0.54, -0.36, -0.18, 0.02]}, "conductivity_mass_in_electron_masses": {"300 K": [1.7, 1.7, 1.7, 2.0], "600 K": [2.1, 2.1, 2.2, 2.6], "900 K": [2.8, 2.8, 2.8, 3.3]}, "seebeck_mass_in_electron_masses": {"300 K": [3.1, 3.1, 3.0, 2.5], "600 K": [2.8, 2.8, 2.8, 2.7], "900 K": [2.7, 2.7, 2.7, 2.6]}, "highest_power_factor_over_relaxation_time_1e10_W_per_m_K2_s": {"300 K": 12, "600 K": 21, "900 K": 27}, "doping_at_that_power_factor_per_cm3": {"300 K": 3e+20, "600 K": 6e+20, "900 K": 9e+20}, "seebeck_coefficient_at_that_power_factor_microvolt_per_K": {"300 K": -168, "600 K": -176, "900 K": -183}, "gap_of_these_bands_eV": 6.1}, "ground_state": {"method": "r²SCAN+rVV10", "program": "dft", "energy_above_hull_meV_per_atom": 293, "magnetic_order": "none"}, "notes_on_the_results": {"notes": ["The bands are r²SCAN's, corrected by a fit to HSE06's own levels at 35 k-points. Near the edges the fit misses a point that is left out of it by about 4 meV, on average.", "The bands have a gap of 6.10 eV, against a gap of 5.15 eV in r²SCAN with spin–orbit coupling.", "Within 0.3 eV of their bottom, the conduction bands have minima at the zone-boundary point k = (0.5, 0, 0) (one valley, shared by 2 bands), at the zone-boundary point k = (0, 0.5, 0.5) (one valley, shared by 2 bands, 0.14 eV higher), at the zone-boundary point k = (0, 0.5, 0) (one valley, shared by 2 bands, 0.20 eV higher) and at Γ (one valley, 0.22 eV higher). Here k is in the reciprocal axes of the conventional cell. Valleys with a barrier of under 15 meV between them count as one.", "The values without an axis are for grains of all orientations side by side. It can conduct under 5% as well along c as it does at best, so the coefficient there is of little use."]}, "run_times": {"this_property": ["r²SCAN single point (44 atoms, 18 k-points): 30 s on 4 vCPUs (Intel Xeon).", "r²SCAN single point (44 atoms, 72 k-points): 10 s on 16 vCPUs (Intel Xeon).", "r²SCAN single point with band energies, 3 runs (44 atoms, 18 k-points): from 20 s (bands at 6 k-points) to 31 s (bands at 56 k-points) on 16 vCPUs, summing to 78 s.", "r²SCAN+SOC single point with band energies, 6 runs (44 atoms, 18 k-points): from 3.4 min (bands at 5 k-points) to 18 min (bands at 49 k-points) on 16 vCPUs, summing to 60 min.", "Gaussian-process model of a hybrid's correction to the bands, 3 runs: 2 to 3 s each on 4 vCPUs (Intel Xeon), summing to 7 s.", "HSE06+SOC single point with band energies, 5 runs (44 atoms, 8 k-points, bands at 6 k-points, light settings): 12 to 24 min each on 32 vCPUs, summing to 84 min.", "BoltzTraP2, band interpolation and Boltzmann transport (44 atoms, 32 bands, 111 irreducible k-points): 8 s on 4 vCPUs (Intel Xeon).", "BoltzTraP2, band interpolation and search for valleys (44 atoms, 32 bands, 111 irreducible k-points): 2 s on 4 vCPUs (Intel Xeon).", "Together these used 61 vCPU-hours."]}}